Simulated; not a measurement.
{"formula": "ZnMnCrS4", "space_group": "Imma", "property": "magnetic moments under pressure", "method": {"name": "r²SCAN, from cells of slightly less and more volume with the shape and atoms relaxed, at 0 K", "program": "dft", "known_error": "In our tests of r²SCAN on three strongly magnetic metals, the net moment's fall with pressure was within 12% of the measured one in two of them, but three times too small in YFe₂, and in 29 crystals whose d ln m/d ln V was 1 or more, another meta-GGA found no magnetic order in half, and typically differed by a factor of two in the rest."}, "notes": ["The remaining notes are on the crystal's structure and ground state.", "Without a U, r²SCAN can turn an insulating sulfide or selenide with moments into a metal, as r²SCAN did GaV₄S₈ in our tests, though most such metals had no gap in HSE06 either.", "r²SCAN can give a metal moments that are too large, or that the real one lacks, and can choose the wrong order."], "structure": {"cell": {"a": 7.066, "b": 7.106, "c": 10.128}, "sites": [["Zn", "4e", 0, 0.25, 0.6284], ["Mn", "4c", 0.25, 0.25, 0.25], ["Cr", "4a", 0, 0, 0], ["S", "8h", 0, 0.016, 0.2375], ["S", "8i", 0.2312, 0.25, 0.0054]], "relaxed_in": "r²SCAN", "starting_structure": "a calculated one from the Alexandria database"}, "values": {"log_moment_slope_with_log_volume": 0.43, "hydrostatic_bulk_modulus_GPa": 89.2}, "ground_state": {"method": "r²SCAN", "program": "dft", "energy_above_hull_meV_per_atom": 26, "magnetic_order": "ferromagnetic"}, "notes_on_the_results": {"notes": ["With 2% less and more volume (steps of 0.02 in ln V), and the shape and atoms relaxed, in the same magnetic order, the pressure changes by +1.86 and −1.70 GPa, which is a bulk modulus of 89.2 GPa. Each 1% of volume changes a by 0.33%, b by 0.31% and c by 0.37%.", "The integral of the spin density's size, which is 1.09 μB per atom, changes by −0.85% when squeezed and by +0.87% when stretched, so d ln m/d ln V is 0.43. The net moment doesn't change."]}, "run_times": {"this_property": ["r²SCAN relaxation in a fixed cell, 8 runs (14 atoms, 7×7×7 k-mesh, spin-polarised): from 24 s (1 step) to 45 s (3 steps) on 16 vCPUs (AMD EPYC), summing to 4.4 min."]}}